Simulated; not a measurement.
{"formula": "BaNbF6", "space_group": "P-1", "property": "magnetic ordering temperature, exchange couplings and magnons", "method": {"name": "r²SCAN fit to collinear orders' energies, with a classical Monte Carlo", "program": "The DFT code and UppASD 6.0.2", "known_error": "On insulators in our tests, it came within a quarter of the measured ordering temperature for 8 of 17, and was mostly too high."}, "notes": ["These values belong to the calculated collinear order, which may well not be the real one, and another order would have others.", "The couplings are from the energies of collinear orders, with the relaxed crystal held. 32 runs were made, in cells of up to 32 atoms. The k-meshes have 40 to 96 points.", "The Curie–Weiss temperature is much rougher than an ordering temperature, and can have the wrong sign where couplings compete.", "A coupling's neighbours are the number of such pairs that an atom of its first site has, on average.", "With the same couplings, quantum spins S would have mean-field and Curie–Weiss temperatures (S + 1)/S times as large as these classical ones.", "The remaining notes are on the crystal's structure and ground state.", "r²SCAN can choose the wrong magnetic order, or give one to a crystal that really has none."], "caution": "The crystal's structure or ground state is in some doubt; see the notes after the results.", "structure": {"cell": {"a": 4.82, "b": 4.842, "c": 5.17, "alpha": 83.63, "beta": 97.1, "gamma": 82.55}, "sites": [["Ba", "1a", 0, 0, 0], ["Nb", "1h", 0.5, 0.5, 0.5], ["F", "2i", 0.1668, 0.728, 0.5734], ["F", "2i", 0.26, 0.4397, 0.1693], ["F", "2i", 0.435, 0.1632, 0.739]], "relaxed_in": "r²SCAN", "starting_structure": "a calculated one from the Alexandria database"}, "values": {"neel_temperature_K": 0.78, "mean_field_temperature_K": 1.7, "curie_weiss_temperature_K": -1.5, "model_keeps_the_order": null, "magnon_bandwidth_meV": null, "mean_spins_with_what_they_induce_μB": {"Nb": 1.0}, "chief_couplings": [{"pair": "Nb–Nb", "distance_Å": 4.82, "neighbours": 2, "spins": "parallel", "J_meV": 0.03}, {"pair": "Nb–Nb", "distance_Å": 4.84, "neighbours": 2, "spins": "opposed", "J_meV": -0.17}, {"pair": "Nb–Nb", "distance_Å": 5.17, "neighbours": 2, "spins": "opposed", "J_meV": -0.04}, {"pair": "Nb–Nb", "distance_Å": 6.37, "neighbours": 2, "spins": "opposed", "J_meV": 0.01}, {"pair": "Nb–Nb", "distance_Å": 6.62, "neighbours": 2, "spins": "opposed", "J_meV": 0.0}, {"pair": "Nb–Nb", "distance_Å": 6.68, "neighbours": 2, "spins": "parallel", "J_meV": 0.01}, {"pair": "Nb–Nb", "distance_Å": 7.26, "neighbours": 2, "spins": "opposed", "J_meV": -0.01}, {"pair": "Nb–Nb", "distance_Å": 7.46, "neighbours": 2, "spins": "parallel", "J_meV": -0.02}, {"pair": "Nb–Nb", "distance_Å": 7.46, "neighbours": 2, "spins": "parallel", "J_meV": 0.0}, {"pair": "Nb–Nb", "distance_Å": 7.49, "neighbours": 2, "spins": "opposed", "J_meV": 0.0}, {"pair": "Nb–Nb", "distance_Å": 8.88, "neighbours": 2, "spins": "parallel", "J_meV": 0.0}]}, "ground_state": {"method": "r²SCAN", "program": "dft", "energy_above_hull_meV_per_atom": 33, "magnetic_order": "antiferromagnetic", "kind_of_order_is_decided_in_this_method": false}, "notes_on_the_results": {"notes": ["They are fitted to E = −Σ J e·e over pairs of unit vectors, so a positive J favours parallel spins. There are 13 couplings, out to 8.9 Å, which take in those of longer bonds. Of the couplings, 2 are too small to tell from none, and taken as none. The fit misses the energies by 0.00 meV per spin, where those energies span 0.41 meV per spin.", "All of one atom's couplings add up to: Nb +0.44 meV. In such a sum each counts as positive where it favours this order. In the model, parallel spins lie 0.41 meV per spin above this order, with the structure held.", "Cooled in UppASD, the model ends in a spiral or canted state, under 0.01 meV per spin below this order. That gain is 0.3% of the cooled state's energy. In that state the Nb–Nb pairs at 4.82 Å that are parallel in this order have a mean cosine of +0.62, and the Nb–Nb pairs at 7.46 Å that are parallel in this order have a mean cosine of +0.60. The gain is under twice what the fit misses its own energies by, so it doesn't show which state is really lower.", "In a classical Monte Carlo (UppASD) the cooled state orders at 0.78 K, against 1.7 K in mean field. That state isn't the collinear order that was calculated, but is nearly level with it and has no net moment either, so its temperatures are taken for the crystal's.", "The remaining notes are on the crystal's structure and ground state.", "The crystal's relaxation moved far from the starting structure.", "The magnetic order is undecided, since the lowest states are too close to rank with confidence.", "The gap depends on the order: in r²SCAN and on the same k-points, another state, with a net moment of 1.0 μB per formula unit, has a gap that is 0.08 eV narrower.", "Without a U, the gap in r²SCAN of a compound with moments on an open d shell can be several times too narrow."]}, "run_times": {"this_property": ["r²SCAN single point, 32 runs (spin-polarised): from 10 s (16 atoms, 80 k-points) to 61 s (32 atoms, 45 k-points) on 16 vCPUs (Intel Xeon), summing to 13 min.", "UppASD, classical Heisenberg Monte Carlo temperature scan with the model's ground state (2 spins and 22 couplings per cell, supercells of some thousands of spins): 20 s on 16 vCPUs (AMD EPYC).", "Together these used 3.6 vCPU-hours."]}}